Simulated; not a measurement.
{"material": "V₂B₃ on InGaAs₂(110)", "family": "metallic compounds on III–V and II–VI semiconductors", "design": {"semiconductor": "InGaAs2", "face": "(110)", "contact": "V2B3"}, "name": "V₂B₃ on InGaAs₂(110)", "semiconductor": "InGaAs2", "semiconductor_face": "(110)", "contact": "V2B3", "contact_structure": "relaxed from COD 1510956", "contact_space_group": "Cmcm", "spin": "none, so any magnetic order is left out", "terminating_element": null, "segregated_element": null, "method": "Periodic cells of alternating semiconductor and contact, each with two interfaces and its own orientation of the contact, which takes the strain. The learned potential PET-MAD chose each cell's endings and arrangement. Our DFT code then relaxed all but the semiconductor's middle in r²SCAN (PAW, 480 eV). A barrier joins r²SCAN's Fermi level to the bulk's HSE06 band edges through the electrostatic potential in that middle, with spin–orbit coupling in the valence edge. It and the interface energy are means of the cell's two interfaces. The interface energy is against the bulk semiconductor and the strained contact, whose strain energy is the learned potential's, at the chemical potentials given, which are in the middle of any range that is left free, and against the pure element for any added atoms. That with no reservoir has each cell at the potentials that favour it least, of those that the two crystals allow with the difference between the two mixed elements held as given. A relaxation has settled once its forces are under 0.12 eV/Å and the next step promises under 0.03 eV, or once they are under 0.35 eV/Å and two steps have gained under 0.03 eV.", "check_against_measurements": {"summary": "This method failed its comparison with measurements on such contacts. Against 47 published barriers of cleanly laid contacts on III–V crystals, nearly all pure metals and two on an antimony-covered face, it was 0.30 eV off (root mean square), and 0.19 eV too low on average. The difference between two contacts on one crystal was 0.22 eV off, which is worse than the 0.17 eV of predicting none, though the difference between two semiconductors under one metal did beat that. These compounds, the ordered alloys and interface energies are unchecked. So these values are this method's, and aren't known to be a real contact's.", "properties": {}}, "notes": ["with one cell, the barrier is that of the arrangement found, and another search could give a different one", "arsenic's chemical potential is against its layers as r²SCAN relaxed them, which lie much further apart than in grey arsenic", "every interface is clean and at 0 K; the search lets the outer 3 to 4 Å of each crystal mix, which for a reactive metal can take up most or all of the contact, as that may be only 11 Å thick", "the search is short and can miss the lowest arrangement, and the barriers have no image lowering or band bending", "the k-mesh is shifted to leave out the zone's centre, so states at a band's very edge aren't sampled; a negative barrier means that the Fermi level lies in the band, and its size is rough", "VASP supplied the band edges' small steps from the k-mesh to the true extrema, and the spin–orbit shift", "the two mixed elements' chemical potentials differ as the energies of formation of InAs and GaAs do, or as nearly as the contact allows", "InGaAs₂ is an ordered crystal, which stands for the alloy with equal parts"], "caution": "Some of these results are doubtful; see the notes after them.", "electron_barrier_eV": -0.17, "hole_barrier_eV": 0.69, "hse06_band_gap_eV": 0.52, "interface_energy_J_per_m2": 1.72, "interface_energy_with_no_reservoir_J_per_m2": 2.49, "values_are": "means over the cells", "cells_without_a_result": 0, "barrier_standard_error_eV": 0.15, "barrier_standard_error_is": "from the difference between a cell's two interfaces", "chemical_potentials_against_the_elements_eV": {"In": -0.36, "Ga": -0.49, "As": -0.36, "V": -1.06, "B": -0.71}, "cells": [{"contact_face": "(010)", "contact_strains_percent": [3.1, -0.3], "area_angstrom2": 73.8, "formula": "As38B64Ga18In16V48", "electron_barrier_eV": -0.17, "hole_barrier_eV": 0.69, "interface_energy_J_per_m2": 1.72, "rough_electron_barriers_at_the_semiconductors_upper_and_lower_faces_from_the_field_in_its_middle_eV": [-0.02, -0.31], "k_mesh": [4, 2, 1], "largest_force_eV_per_angstrom": 0.091, "relaxation_settled": true, "thickest_mixed_layer_angstrom": 0.0, "contact_atoms": 112, "contact_atoms_over_3.6_angstrom_from_the_semiconductors": 64, "structure_from_the_learned_potential": {"lattice_angstrom": [[0.0, 5.92, 0.0], [-12.462, 0.0, 0.0], [1.544, 0.392, 36.816]], "species": ["V", "V", "V", "V", "V", "V", "V", "V", "B", "B", "B", "B", "B", "B", "B", "B", "B", "B", "B", "B", "B", "B", "B", "B", "V", "V", "V", "V", "V", "V", "V", "V", "As", "As", "As", "As", "As", "Ga", "Ga", "Ga", "As", "As", "As", "In", "In", "In", "Ga", "Ga", "Ga", "As", "As", "As", "As", "In", "As", "In", "As", "In", "Ga", "As", "Ga", "As", "Ga", "As", "As", "In", "As", "In", "As", "In", "Ga", "As", "Ga", "As", "Ga", "As", "As", "In", "As", "In", "As", "In", "Ga", "As", "Ga", "As", "Ga", "As", "As", "As", "As", "In", "In", "In", "Ga", "Ga", "Ga", "As", "As", "In", "As", "As", "As", "As", "V", "V", "V", "V", "V", "V", "V", "V", "B", "B", "B", "B", "B", "B", "B", "B", "B", "B", "B", "B", "B", "B", "B", "B", "V", "V", "V", "V", "V", "V", "V", "V", "B", "B", "B", "B", "B", "B", "B", "B", "B", "B", "B", "B", "B", "B", "B", "B", "V", "V", "V", "V", "V", "V", "V", "V", "V", "V", "V", "V", "V", "V", "V", "V", "B", "B", "B", "B", "B", "B", "B", "B", "B", "B", "B", "B", "B", "B", "B", "B"], "cartesian_positions_angstrom": [[-11.928, 2.161, -15.855], [-8.799, 2.161, -15.857], [-2.58, 2.155, -15.849], [-5.69, 2.154, -15.851], [-5.692, 5.116, -15.842], [-2.579, 5.116, -15.84], [-11.926, 5.122, -15.838], [-8.803, 5.121, -15.84], [-10.364, 3.647, -14.992], [-10.364, 0.68, -14.988], [-1.025, 3.644, -14.979], [-7.244, 3.643, -14.981], [-1.023, 0.672, -14.975], [-7.245, 0.672, -14.977], [-4.136, 3.635, -14.965], [-4.136, 0.668, -14.963], [-10.363, 2.166, -14.155], [-1.027, 2.158, -14.133], [-7.239, 2.158, -14.136], [-10.363, 5.124, -14.1], [-4.135, 2.149, -14.092], [-4.135, 5.111, -14.068], [-7.259, 5.117, -14.082], [-1.008, 5.118, -14.079], [-11.93, 3.614, -13.414], [-8.801, 3.613, -13.414], [-8.805, 0.715, -13.404], [-11.924, 0.715, -13.406], [-2.566, 3.627, -13.401], [-5.706, 3.626, -13.4], [-2.563, 0.672, -13.389], [-5.709, 0.671, -13.388], [-10.361, 5.151, -11.947], [-10.366, 2.181, -11.917], [-4.131, 2.131, -11.839], [-1.058, 2.152, -11.819], [-7.206, 2.145, -11.817], [-7.214, 5.119, -11.757], [-1.05, 5.127, -11.755], [-4.128, 5.117, -11.719], [-8.22, 4.677, -9.362], [-0.077, 4.676, -9.362], [-4.149, 4.476, -9.316], [-10.381, 3.133, -9.314], [-2.002, 2.932, -9.244], [-6.299, 2.933, -9.241], [-4.151, 5.87, -7.271], [-0.004, 5.939, -7.244], [-8.299, 5.939, -7.244], [-10.382, 1.393, -7.333], [-6.207, 1.307, -7.249], [-2.095, 1.308, -7.25], [-8.308, 4.557, -5.193], [-10.385, 2.96, -5.193], [-4.154, 4.557, -5.193], [-6.231, 2.96, -5.193], [-12.462, 4.557, -5.193], [-2.077, 2.96, -5.193], [-8.308, 0.0, -3.116], [-10.385, 1.363, -3.116], [-4.154, 0.0, -3.116], [-6.231, 1.363, -3.116], [-12.462, 0.0, -3.116], [-2.077, 1.363, -3.116], [-8.308, 4.557, -1.038], [-10.385, 2.96, -1.038], [-4.154, 4.557, -1.038], [-6.231, 2.96, -1.038], [-12.462, 4.557, -1.038], [-2.077, 2.96, -1.038], [-8.308, 0.0, 1.038], [-10.385, 1.363, 1.038], [-4.154, 0.0, 1.038], [-6.231, 1.363, 1.038], [-12.462, 0.0, 1.038], [-2.077, 1.363, 1.038], [-8.308, 4.557, 3.116], [-10.385, 2.96, 3.116], [-4.154, 4.557, 3.116], [-6.231, 2.96, 3.116], [-12.462, 4.557, 3.116], [-2.077, 2.96, 3.116], [-8.308, 0.0, 5.193], [-10.385, 1.363, 5.193], [-4.154, 0.0, 5.193], [-6.231, 1.363, 5.193], [-12.462, 0.0, 5.193], [-2.077, 1.363, 5.193], [-4.154, 4.425, 7.094], [-12.439, 4.577, 7.279], [-8.333, 4.582, 7.284], [-2.025, 2.915, 7.306], [-6.287, 2.917, 7.307], [-10.385, 2.875, 7.402], [-4.149, 5.862, 8.994], [-8.009, 5.961, 9.34], [-0.297, 5.948, 9.337], [-2.303, 1.344, 9.563], [-5.994, 1.345, 9.564], [-10.39, 1.239, 9.855], [-10.38, 4.008, 10.555], [-4.149, 3.907, 10.581], [-0.952, 3.881, 10.581], [-7.344, 3.89, 10.582], [-5.726, 2.484, 11.942], [-2.57, 2.484, 11.943], [-2.567, 5.55, 11.949], [-5.731, 5.55, 11.949], [-11.909, 5.542, 11.99], [-8.851, 5.542, 11.992], [-8.842, 2.547, 12.054], [-11.917, 2.547, 12.058], [-4.148, 1.06, 12.612], [-1.003, 1.069, 12.647], [-7.294, 1.069, 12.647], [-10.38, 1.078, 12.681], [-4.149, 4.031, 12.682], [-1.026, 4.035, 12.708], [-7.272, 4.035, 12.709], [-10.379, 4.038, 12.733], [-4.148, 2.534, 13.529], [-4.148, 5.518, 13.528], [-1.032, 5.521, 13.556], [-7.266, 5.522, 13.556], [-7.258, 2.542, 13.564], [-1.04, 2.542, 13.565], [-10.38, 5.525, 13.583], [-10.379, 2.55, 13.597], [-5.703, 4.03, 14.412], [-2.594, 4.03, 14.413], [-5.705, 1.068, 14.416], [-2.59, 1.068, 14.416], [-8.819, 4.034, 14.443], [-11.941, 4.034, 14.443], [-11.935, 1.07, 14.45], [-8.824, 1.071, 14.449], [-1.039, 5.512, 15.292], [-10.381, 5.513, 15.309], [-7.26, 5.512, 15.291], [-4.148, 5.511, 15.274], [-1.04, 2.549, 15.295], [-10.381, 2.552, 15.316], [-7.258, 2.549, 15.294], [-4.148, 2.547, 15.273], [-1.038, 4.031, 16.229], [-10.381, 4.033, 16.244], [-7.26, 4.031, 16.228], [-4.148, 4.029, 16.213], [-1.039, 1.07, 16.229], [-10.381, 1.072, 16.244], [-7.259, 1.071, 16.228], [-4.148, 1.069, 16.213], [-11.944, 5.511, 16.875], [-8.818, 5.512, 16.874], [-5.701, 5.509, 16.862], [-2.596, 5.508, 16.865], [-11.944, 2.552, 16.877], [-8.818, 2.553, 16.876], [-5.701, 2.55, 16.866], [-2.596, 2.55, 16.868], [-1.038, 4.031, 18.53], [-10.382, 4.033, 18.534], [-7.259, 4.033, 18.527], [-4.146, 4.031, 18.523], [-1.038, 1.07, 18.53], [-10.382, 1.072, 18.534], [-7.259, 1.072, 18.527], [-4.146, 1.069, 18.523], [-11.942, 5.511, 19.17], [-8.82, 5.512, 19.164], [-5.702, 5.51, 19.165], [-2.593, 5.509, 19.174], [-11.943, 2.55, 19.171], [-8.82, 2.552, 19.168], [-5.702, 2.55, 19.166], [-2.593, 2.548, 19.171], [-11.943, 4.033, 20.104], [-8.82, 4.036, 20.099], [-5.701, 4.032, 20.1], [-2.593, 4.028, 20.111], [-11.943, 1.069, 20.105], [-8.82, 1.07, 20.1], [-5.701, 1.068, 20.101], [-2.593, 1.068, 20.112]]}, "structure_relaxed_in_r2scan": {"lattice_angstrom": [[0.0, 5.92, 0.0], [-12.462, 0.0, 0.0], [1.548, 0.405, 36.808]], "species": ["V", "V", "V", "V", "V", "V", "V", "V", "B", "B", "B", "B", "B", "B", "B", "B", "B", "B", "B", "B", "B", "B", "B", "B", "V", "V", "V", "V", "V", "V", "V", "V", "As", "As", "As", "As", "As", "Ga", "Ga", "Ga", "As", "As", "As", "In", "In", "In", "Ga", "Ga", "Ga", "As", "As", "As", "As", "In", "As", "In", "As", "In", "Ga", "As", "Ga", "As", "Ga", "As", "As", "In", "As", "In", "As", "In", "Ga", "As", "Ga", "As", "Ga", "As", "As", "In", "As", "In", "As", "In", "Ga", "As", "Ga", "As", "Ga", "As", "As", "As", "As", "In", "In", "In", "Ga", "Ga", "Ga", "As", "As", "In", "As", "As", "As", "As", "V", "V", "V", "V", "V", "V", "V", "V", "B", "B", "B", "B", "B", "B", "B", "B", "B", "B", "B", "B", "B", "B", "B", "B", "V", "V", "V", "V", "V", "V", "V", "V", "B", "B", "B", "B", "B", "B", "B", "B", "B", "B", "B", "B", "B", "B", "B", "B", "V", "V", "V", "V", "V", "V", "V", "V", "V", "V", "V", "V", "V", "V", "V", "V", "B", "B", "B", "B", "B", "B", "B", "B", "B", "B", "B", "B", "B", "B", "B", "B"], "cartesian_positions_angstrom": [[-11.932, 2.147, -15.86], [-8.806, 2.146, -15.861], [-2.586, 2.143, -15.852], [-5.689, 2.143, -15.854], [-5.698, 5.106, -15.831], [-2.578, 5.106, -15.831], [-11.928, 5.109, -15.839], [-8.808, 5.11, -15.841], [-10.368, 3.635, -14.993], [-10.368, 0.668, -14.991], [-1.032, 3.632, -14.975], [-7.243, 3.632, -14.977], [-1.029, 0.662, -14.973], [-7.246, 0.662, -14.976], [-4.138, 3.625, -14.963], [-4.138, 0.659, -14.963], [-10.368, 2.154, -14.148], [-1.035, 2.147, -14.116], [-7.24, 2.147, -14.118], [-10.368, 5.112, -14.099], [-4.138, 2.14, -14.092], [-4.137, 5.102, -14.067], [-7.254, 5.107, -14.067], [-1.02, 5.107, -14.066], [-11.929, 3.603, -13.42], [-8.808, 3.603, -13.42], [-8.815, 0.705, -13.41], [-11.921, 0.706, -13.409], [-2.58, 3.614, -13.393], [-5.696, 3.614, -13.396], [-2.576, 0.668, -13.393], [-5.699, 0.669, -13.394], [-10.375, 5.142, -11.908], [-10.368, 2.16, -11.894], [-4.138, 2.088, -11.801], [-1.073, 2.139, -11.814], [-7.202, 2.14, -11.816], [-7.256, 5.138, -11.743], [-1.027, 5.137, -11.746], [-4.143, 5.136, -11.7], [-8.201, 4.68, -9.365], [-0.078, 4.684, -9.366], [-4.141, 4.497, -9.275], [-10.372, 3.144, -9.326], [-2.02, 2.937, -9.252], [-6.26, 2.933, -9.251], [-4.148, 5.887, -7.263], [-0.008, 5.942, -7.255], [-8.29, 5.941, -7.256], [-10.379, 1.395, -7.33], [-6.206, 1.319, -7.236], [-2.09, 1.32, -7.238], [-8.308, 4.557, -5.193], [-10.385, 2.96, -5.193], [-4.154, 4.557, -5.193], [-6.231, 2.96, -5.193], [-12.462, 4.557, -5.193], [-2.077, 2.96, -5.193], [-8.308, 0.0, -3.116], [-10.385, 1.363, -3.116], [-4.154, 0.0, -3.116], [-6.231, 1.363, -3.116], [-12.462, 0.0, -3.116], [-2.077, 1.363, -3.116], [-8.308, 4.557, -1.038], [-10.385, 2.96, -1.038], [-4.154, 4.557, -1.038], [-6.231, 2.96, -1.038], [-12.462, 4.557, -1.038], [-2.077, 2.96, -1.038], [-8.308, 0.0, 1.038], [-10.385, 1.363, 1.038], [-4.154, 0.0, 1.038], [-6.231, 1.363, 1.038], [-12.462, 0.0, 1.038], [-2.077, 1.363, 1.038], [-8.308, 4.557, 3.116], [-10.385, 2.96, 3.116], [-4.154, 4.557, 3.116], [-6.231, 2.96, 3.116], [-12.462, 4.557, 3.116], [-2.077, 2.96, 3.116], [-8.308, 0.0, 5.193], [-10.385, 1.363, 5.193], [-4.154, 0.0, 5.193], [-6.231, 1.363, 5.193], [-12.462, 0.0, 5.193], [-2.077, 1.363, 5.193], [-4.152, 4.407, 7.062], [-12.441, 4.579, 7.275], [-8.326, 4.58, 7.276], [-2.017, 2.908, 7.32], [-6.287, 2.909, 7.321], [-10.384, 2.838, 7.469], [-4.15, 5.868, 8.949], [-8.007, 5.978, 9.37], [-0.294, 5.978, 9.369], [-2.319, 1.37, 9.553], [-5.98, 1.37, 9.553], [-10.381, 1.226, 9.943], [-10.379, 4.008, 10.53], [-4.148, 3.936, 10.584], [-0.943, 3.872, 10.571], [-7.353, 3.873, 10.57], [-5.718, 2.494, 11.96], [-2.576, 2.495, 11.96], [-2.574, 5.531, 11.97], [-5.72, 5.53, 11.971], [-11.925, 5.534, 12.005], [-8.835, 5.534, 12.003], [-8.82, 2.556, 12.064], [-11.94, 2.556, 12.066], [-4.147, 1.058, 12.616], [-1.005, 1.069, 12.634], [-7.29, 1.069, 12.633], [-10.38, 1.074, 12.658], [-4.147, 4.029, 12.702], [-1.03, 4.036, 12.718], [-7.266, 4.036, 12.715], [-10.379, 4.034, 12.73], [-4.148, 2.535, 13.537], [-4.148, 5.516, 13.538], [-1.034, 5.523, 13.556], [-7.262, 5.523, 13.554], [-7.25, 2.542, 13.567], [-1.046, 2.542, 13.57], [-10.379, 5.525, 13.57], [-10.379, 2.542, 13.588], [-5.702, 4.029, 14.429], [-2.594, 4.029, 14.431], [-5.702, 1.067, 14.415], [-2.593, 1.067, 14.416], [-8.813, 4.03, 14.439], [-11.944, 4.029, 14.441], [-11.94, 1.067, 14.446], [-8.818, 1.067, 14.443], [-1.04, 5.513, 15.289], [-10.379, 5.514, 15.297], [-7.255, 5.513, 15.286], [-4.147, 5.511, 15.274], [-1.041, 2.548, 15.293], [-10.38, 2.548, 15.304], [-7.253, 2.548, 15.29], [-4.147, 2.546, 15.274], [-1.037, 4.03, 16.223], [-10.378, 4.031, 16.231], [-7.259, 4.031, 16.22], [-4.147, 4.028, 16.21], [-1.039, 1.069, 16.227], [-10.379, 1.068, 16.233], [-7.257, 1.07, 16.223], [-4.147, 1.07, 16.212], [-11.942, 5.51, 16.878], [-8.815, 5.511, 16.876], [-5.7, 5.511, 16.868], [-2.596, 5.51, 16.87], [-11.942, 2.547, 16.878], [-8.816, 2.548, 16.874], [-5.699, 2.548, 16.87], [-2.596, 2.547, 16.871], [-1.035, 4.032, 18.521], [-10.381, 4.034, 18.519], [-7.26, 4.033, 18.515], [-4.146, 4.03, 18.514], [-1.035, 1.068, 18.521], [-10.381, 1.068, 18.52], [-7.26, 1.068, 18.515], [-4.146, 1.067, 18.514], [-11.939, 5.511, 19.17], [-8.82, 5.512, 19.163], [-5.702, 5.51, 19.166], [-2.592, 5.509, 19.174], [-11.939, 2.55, 19.172], [-8.82, 2.551, 19.164], [-5.702, 2.55, 19.167], [-2.591, 2.548, 19.173], [-11.941, 4.033, 20.106], [-8.819, 4.036, 20.096], [-5.7, 4.032, 20.103], [-2.592, 4.029, 20.112], [-11.941, 1.068, 20.107], [-8.819, 1.068, 20.098], [-5.699, 1.068, 20.104], [-2.592, 1.068, 20.111]]}}], "notes_on_the_results": {"notes": ["in cell 1 the two interfaces together are rich in the semiconductor's anions, as the search could choose among a face's endings and add atoms; a real contact with fewer to draw on could have another barrier", "at electron barriers under 0.17 eV the Fermi level is inside r²SCAN's own conduction band, whose electrons may hold the barrier up", "the search could add or remove atoms at the chemical potentials given, as if from a reservoir, and the interface energy includes what that gained; had the two crystals been their only source, with pure elements left over or the alloy's proportions shifted, the same cells would give 2.49 J/m², or less if those elements reacted in turn", "the calculated gap is 0.2 to 0.4 eV narrower than the measured one"]}, "run_times": ["structure search with the learned potential PET-MAD, 3 runs (139 to 184 atoms): 1,253 to 1,539 s each on 16 vCPUs (AMD EPYC).", "r²SCAN relaxation in our DFT code (184 atoms): 166 s on 16 vCPUs (AMD EPYC).", "r²SCAN single point in our DFT code (184 atoms): 452 s on 16 vCPUs (AMD EPYC)."]}